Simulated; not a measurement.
{"formula": "K3Pm2BiSe6", "space_group": "C2/m", "property": "band gap", "method": {"name": "HSE06, without phonons or spin–orbit coupling, but for the values that name the coupling", "program": "Our DFT code (and our DFT code for the ground state's spin–orbit coupling)", "known_error": "In our tests on 56 compounds of Tl, Pb or Bi, HSE06 without spin–orbit coupling missed the measured gap by 0.5 eV on average, and was usually too wide."}, "notes": ["HSE06's band edges were sought on its k-mesh, at points where the ground state's bands lie at or near their edges, and where its own levels pointed to a narrower gap. So a place that symmetry doesn't fix is usually taken from those bands, and is only rough.", "Real 4f levels can lie within the gap, and absorb light below it.", "In our tests on 16 gaps under 4 eV, HSE06 with the coupling was 0.2 eV narrower than measured on average, and it can be 1 eV narrower in an ionic crystal.", "Coordinates of k are in the reciprocal axes of the conventional cell.", "The remaining notes are on the crystal's structure and ground state.", "Pm is calculated as trivalent, with its 4f electrons held in the core, so their moment and levels are left out. Its PAW file is pslibrary's, regenerated with an added f projector that was set by agreement with VASP."], "values": {"band_gap_eV": 3.15, "gap_type": "indirect", "valence_top_at": "near k = (0.2, 0, −0.08)", "conduction_bottom_at": "zone-boundary point k = (0, 1, 0)", "least_direct_gap_eV": 3.42, "least_direct_gap_at": "near k = (0, 0.67, 0)", "band_gap_with_spin_orbit_eV": 2.77, "least_direct_gap_with_spin_orbit_eV": 2.8}, "structure": {"cell": {"a": 7.412, "b": 12.838, "c": 7.962, "beta": 108.07}, "sites": [["K", "2a", 0, 0, 0], ["K", "4g", 0, 0.3346, 0], ["Pm", "4h", 0, 0.1668, 0.5], ["Bi", "2d", 0, 0.5, 0.5], ["Se", "4i", 0.2368, 0, 0.7135], ["Se", "8j", 0.2384, 0.3329, 0.7139]], "relaxed_in": "r²SCAN+rVV10", "starting_structure": "a calculated one from the Alexandria database"}, "ground_state": {"method": "r²SCAN+rVV10", "program": "Our DFT code, and our DFT code for spin–orbit coupling", "energy_above_hull_meV_per_atom": 0, "band_gap_eV": 2.71, "band_gap_with_spin_orbit_eV": 2.33, "magnetic_order_without_4f_moments": "none"}, "notes_on_the_results": {"notes": ["The gap with spin–orbit coupling is HSE06's, less the 0.38 eV that the coupling takes from the gap in r²SCAN+rVV10 on this structure. That is only an estimate. The least direct gap with it is estimated in the same way. HSE06 itself wasn't run with the coupling, which the build that ran it can't add with 4f electrons in the core.", "The remaining notes are on the crystal's structure and ground state.", "The earlier builds can't add it with PAW files that hold 4f electrons in the core. The two runs' gaps are 2.34 eV with the coupling and 2.71 eV without it, and the gap that is given adds that change to the ground state's own."]}, "run_times": {"this_property": ["Our DFT code, HSE06 single point with band energies (12 atoms, 3×3×3 k-mesh, bands at 8 k-points): 3.4 min on 16 vCPUs (Intel Xeon)."]}}